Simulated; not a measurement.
{"series": "Capture at the (0/-1) level of F_N in wurtzite GaN, alone and with a neighbouring defect", "what_changes": "the neighbour", "about": "These values are gathered from the members' own records, and the series may have further members that aren't given here. A pair of members is compared in the methods that have both. The methods disagree on it if two put it in opposite orders, each by more than any stated margin, and it's otherwise too close to tell if one is within that margin. Signs are counted likewise. A percentage is null where the mean size is within the margin. Agreement between methods doesn't show that they're right.", "quantities": [{"quantity": "the level above the valence band, in eV", "methods_and_checks": ["DFT, in supercells of 120 to 224 sites, with the screened hybrid HSE06, r²SCAN with 1/ε∞ of exact exchange (DD-r²SCAN), the middle-range hybrid HISS and plain r²SCAN. Each has its own band edges and its own curves, along the line between the two charges' minima. A small v is a vacancy. HSE06's levels passed their lab check, missing 55 measured ones, mostly in Si, Ge and GaN, by 0.13 eV on average (10% of the gap), while HISS's and r²SCAN's failed it. HSE06's differences within a host missed by 0.14 eV, nearly their own mean size, its only three in oxides were about 0.4 eV too shallow, and no gate oxide or silicon nitride was checked."], "members": [{"member": "F_N–v_Ga", "HSE06": 1.53, "DD-r²SCAN": 1.82, "HISS": 1.97}, {"member": "Be_Ga–F_N", "note": "0 is never the stable charge.", "HSE06": 2.69, "DD-r²SCAN": 2.94, "HISS": 3.14, "r²SCAN": 2.12}, {"member": "F_N–Mg_Ga", "note": "0 is never the stable charge. Its own record has further notes. In F_N–Mg_Ga(-1), F has left its site.", "HSE06": 2.84, "DD-r²SCAN": 3.12, "HISS": 3.35, "r²SCAN": 2.26}, {"member": "Ca_Ga–F_N", "note": "0 is never the stable charge. Its own record has further notes. In Ca_Ga–F_N(-1), F has left its site.", "HSE06": 2.93, "DD-r²SCAN": 3.22, "HISS": 3.46, "r²SCAN": 2.35}, {"member": "F_N–Mn_Ga", "note": "0 is never the stable charge. Its own record has further notes. In F_N–Mn_Ga(-1), F has left its site.", "HSE06": 2.91, "DD-r²SCAN": 3.19, "HISS": 3.43, "r²SCAN": 2.35}, {"member": "F_N–Zn_Ga", "note": "0 is never the stable charge. Its own record has further notes. In F_N–Zn_Ga(-1), F has left its site.", "HSE06": 2.91, "DD-r²SCAN": 3.18, "HISS": 3.42, "r²SCAN": 2.32}, {"member": "Cd_Ga–F_N", "note": "0 is never the stable charge. Its own record has further notes. In Cd_Ga–F_N(-1), F has left its site.", "HSE06": 2.89, "DD-r²SCAN": 3.15, "HISS": 3.39, "r²SCAN": 2.3}]}, {"quantity": "the mean of the two charges' relaxation energies, in eV", "methods_and_checks": ["DFT, in supercells of 120 to 224 sites, with the screened hybrid HSE06, r²SCAN with 1/ε∞ of exact exchange (DD-r²SCAN), the middle-range hybrid HISS and plain r²SCAN. Each has its own band edges and its own curves, along the line between the two charges' minima. A small v is a vacancy. These missed their lab check: 20 in HSE06, mostly in GaN, were too large by 0.17 eV on average (53% of their mean), as an offset and not a factor, though changes within a host were good to 28%."], "members": [{"member": "F_N–v_Ga", "HSE06": 0.6, "HISS": 0.73}, {"member": "Be_Ga–F_N", "note": "0 is never the stable charge.", "HSE06": 1.05, "DD-r²SCAN": 1.1, "HISS": 1.22, "r²SCAN": 0.96}, {"member": "F_N–Mg_Ga", "note": "0 is never the stable charge. Its own record has further notes. In F_N–Mg_Ga(-1), F has left its site. HSE06's, DD-r²SCAN's and r²SCAN's rest on an extended curve.", "HSE06": 1.19, "HISS": 1.34, "r²SCAN": 1.09}, {"member": "Ca_Ga–F_N", "note": "0 is never the stable charge. Its own record has further notes. In Ca_Ga–F_N(-1), F has left its site. r²SCAN's rests on an extended curve.", "HSE06": 1.27, "DD-r²SCAN": 1.31, "HISS": 1.42, "r²SCAN": 1.17}, {"member": "F_N–Mn_Ga", "note": "0 is never the stable charge. Its own record has further notes. In F_N–Mn_Ga(-1), F has left its site. HSE06's, DD-r²SCAN's and r²SCAN's rest on an extended curve.", "HSE06": 1.12, "DD-r²SCAN": 1.16, "HISS": 1.27}, {"member": "F_N–Zn_Ga", "note": "0 is never the stable charge. Its own record has further notes. In F_N–Zn_Ga(-1), F has left its site. HSE06's and DD-r²SCAN's rest on an extended curve. In r²SCAN the relaxation energy of F_N–Zn_Ga(-1) is from a calculated point that the curves leave out, where the carrier has partly spread.", "HSE06": 1.17, "DD-r²SCAN": 1.22, "HISS": 1.32}, {"member": "Cd_Ga–F_N", "note": "0 is never the stable charge. Its own record has further notes. In Cd_Ga–F_N(-1), F has left its site. r²SCAN's rests on an extended curve.", "HSE06": 1.08, "DD-r²SCAN": 1.09, "HISS": 1.14}]}, {"quantity": "the classical barrier to capturing an electron, in eV, where the level is in the gap and the curves give one under 2.5", "methods_and_checks": ["DFT, in supercells of 120 to 224 sites, with the screened hybrid HSE06, r²SCAN with 1/ε∞ of exact exchange (DD-r²SCAN), the middle-range hybrid HISS and plain r²SCAN. Each has its own band edges and its own curves, along the line between the two charges' minima. A small v is a vacancy. These missed their lab check: half of 16 in HSE06 were 0.12 to 2.3 eV where the measured activation energy is under 0.09, so a high one doesn't show that the real capture is slow."], "members": [{"member": "F_N–v_Ga"}, {"member": "Be_Ga–F_N", "note": "0 is never the stable charge.", "HSE06": 0.07, "DD-r²SCAN": 0.03, "HISS": 0.02}, {"member": "F_N–Mg_Ga", "note": "0 is never the stable charge. Its own record has further notes. In F_N–Mg_Ga(-1), F has left its site.", "HISS": 0.08}, {"member": "Ca_Ga–F_N", "note": "0 is never the stable charge. Its own record has further notes. In Ca_Ga–F_N(-1), F has left its site."}, {"member": "F_N–Mn_Ga", "note": "0 is never the stable charge. Its own record has further notes. In F_N–Mn_Ga(-1), F has left its site.", "DD-r²SCAN": 0.09, "HISS": 0.08}, {"member": "F_N–Zn_Ga", "note": "0 is never the stable charge. Its own record has further notes. In F_N–Zn_Ga(-1), F has left its site.", "HISS": 0.09}, {"member": "Cd_Ga–F_N", "note": "0 is never the stable charge. Its own record has further notes. In Cd_Ga–F_N(-1), F has left its site.", "DD-r²SCAN": 0.06, "HISS": 0.04}]}, {"quantity": "the classical barrier to capturing a hole, in eV, where the level is in the gap and the curves give one under 2.5", "methods_and_checks": ["DFT, in supercells of 120 to 224 sites, with the screened hybrid HSE06, r²SCAN with 1/ε∞ of exact exchange (DD-r²SCAN), the middle-range hybrid HISS and plain r²SCAN. Each has its own band edges and its own curves, along the line between the two charges' minima. A small v is a vacancy. These missed their lab check: half of 16 in HSE06 were 0.12 to 2.3 eV where the measured activation energy is under 0.09, so a high one doesn't show that the real capture is slow."], "members": [{"member": "F_N–v_Ga", "note": "HSE06's is 0.5 to 0.7, by where the extension begins. DD-r²SCAN's, HISS's and r²SCAN's rest on an extended curve."}, {"member": "Be_Ga–F_N", "note": "0 is never the stable charge. DD-r²SCAN's, HISS's and r²SCAN's rest on an extended curve."}, {"member": "F_N–Mg_Ga", "note": "0 is never the stable charge. Its own record has further notes. In F_N–Mg_Ga(-1), F has left its site. HISS's and r²SCAN's rest on an extended curve."}, {"member": "Ca_Ga–F_N", "note": "0 is never the stable charge. Its own record has further notes. In Ca_Ga–F_N(-1), F has left its site. HSE06's, DD-r²SCAN's and r²SCAN's rest on an extended curve."}, {"member": "F_N–Mn_Ga", "note": "0 is never the stable charge. Its own record has further notes. In F_N–Mn_Ga(-1), F has left its site. HSE06's is 0.9 to 1.5, by where the extension begins. HISS's rests on an extended curve. In HSE06 the range of the hole's barrier includes an extension from a point at which two orbitals seem to mix, which tends to be too high."}, {"member": "F_N–Zn_Ga", "note": "0 is never the stable charge. Its own record has further notes. In F_N–Zn_Ga(-1), F has left its site. DD-r²SCAN's, HISS's and r²SCAN's rest on an extended curve."}, {"member": "Cd_Ga–F_N", "note": "0 is never the stable charge. Its own record has further notes. In Cd_Ga–F_N(-1), F has left its site. HSE06's, DD-r²SCAN's, HISS's and r²SCAN's rest on an extended curve."}]}]}